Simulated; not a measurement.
{"fragment": "Ru(C2H5)Cp(CO)", "formula": "RuC8H10O", "abbreviations": {"Cp": "cyclopentadienyl, C5H5"}, "face": "Ru(0001)", "about": "Part of a network of reactions for the thermal atomic layer deposition of Ru on itself. The slab was cut from the crystal at rev-vdW-DF2's lattice (a = 2.711, c = 4.276 Å), and is 6.4 Å thick, with its lowest 50% of atoms held. In rev-vdW-DF2's tests of this slab with Cl, CO and an adatom, a finer k-mesh than the energies' moved an energy of adsorption by up to 0.01 eV (0.5%), a wider cell (where the site was the same) by 0.01 eV (0.6%), and more held layers by 0.07 eV (3.3%), where the percentages are of those energies' mean size.", "method": "Plane-wave PAW DFT. rev-vdW-DF2 made the structures and vibrations, from starts that learned potentials proposed, and r²SCAN+rVV10, optB88-vdW and RPBE are single points on those structures. optB88-vdW is close kin to rev-vdW-DF2, so their agreement shows little, and RPBE has no dispersion, so it binds large fragments too weakly. A star marks what is adsorbed. Each fragment is alone in its cell on a clean face, where a film that grows is crowded and rough. Energies are electronic, with no zero-point energy unless they say so. The slab is Ru100, with its lowest 50 atoms held, in a cell of 1.59 nm² by 25 Å, with a dipole correction. Its k-mesh is 2×2 shifted for structures and 3×3 shifted for energies, which are extrapolated from a Gaussian smearing of 0.2 eV. Each energy had a search for lower electronic states. rev-vdW-DF2's also tested for a magnet, and the other methods have spin only where it found one. Free molecules and solids were relaxed in rev-vdW-DF2 too, in cells and meshes of their own, and each method has one cutoff for them and the slab. Atoms count as bonded within 1.22 times the sum of their covalent radii plus 0.1 Å, and hollows of different stacking aren't told apart. Wavenumbers are with the slab held still, so by the reduced mass the stretch of a bond to one of its atoms is too low, by up to about half where that atom is much the lighter.", "search": "The learned potential PET-MAD relaxed 64 starts, which were made by docking it at random sites. It then tried 32 changes to the lowest. Another learned potential relaxed 96 more starts. DFT relaxed 4 of the proposed structures.", "known_errors": ["Against 9 binding energies of H, O and small molecules on Ru, Rh and Ir, derived from measurements, the mean absolute error was 0.33 eV (29% of the mean size) in rev-vdW-DF2, 0.49 (43%) in r²SCAN+rVV10, 0.33 (29%) in optB88-vdW and 0.29 (25%) in RPBE. In rev-vdW-DF2, all of them were too strong. RPBE's error is mostly that of NH₃ and two alkanes, which it binds too weakly or not at all. In rev-vdW-DF2, 7 differences between them of over 0.2 eV (0.61 on average) were 25% off, and 100% had the right sign. So rev-vdW-DF2 missed our pass mark (0.2 eV and 25%, with differences under 50% off and 85% right in sign). Trends between faces are barely tested. No measured case had a halogen, a precursor or a large ligand, or was on Mo or a compound.", "In all 26 whole reactions that were checked against tabulated enthalpies (of metal halides, carbonyls and RuO₄), all four methods put the way from the gaseous precursor to the film too far uphill, by a mean 1.6 to 1.9 eV a molecule (47% to 57% of the mean size). Their spread doesn't show this error, and how it's shared among the steps is unknown.", "A random 75 early fragments were searched again, about three times as hard and from another seed. In rev-vdW-DF2 that found a state over 0.1 eV lower (3% of a mean formation energy) in 6 of them, by at most 0.8 eV. The larger ones among them had had about 50 to 65 starts on PET-MAD, where later ones have 112."], "first_starts_that_became_something_else_on_PET-MAD": {"RuH(cyclo[CCHCHCHCH])(C2H5)(CO)*": 1, "Ru(C2H5)CpC* + O*": 1}, "formation_energy_eV": {"reaction": "Ru(solid) + 8 CH4(g) + H2O(g) → Ru(C2H5)Cp(CO)* + 12 H2(g)", "rev-vdW-DF2": 7.08, "r²SCAN+rVV10": 7.71, "optB88-vdW": 7.06, "RPBE": 9.98, "range": "2.92 eV, 37% of their mean size (0.65 eV without RPBE)", "signs": "agree"}, "in_rev-vdW-DF2": {"bonded": "Ru to 3 Ru; C to 1 Ru; H to 1 Ru; C to 2 Ru; O to 1 Ru", "bonds_to_the_slab_Å": {"Ru1–Ru(s)": [2.63, 2.7, 2.75], "C2–Ru(s)": [2.34], "H3–Ru(s)": [1.79], "C19–Ru(s)": [2.01, 2.39], "O20–Ru(s)": [2.25]}, "own_bonds_Å": {"Ru1–C2": 2.13, "C2–H3": 1.24, "C2–C5": 1.52, "Ru1–C9": 2.27, "Ru1–C11": 2.23, "C9–C11": 1.44, "Ru1–C13": 2.25, "C11–C13": 1.42, "Ru1–C15": 2.32, "C13–C15": 1.43, "Ru1–C17": 2.35, "C9–C17": 1.42, "C15–C17": 1.43, "Ru1–C19": 1.98, "C19–O20": 1.24}, "bader_charge_e": -0.39, "bader_charges_e": {"Ru1": 0.56, "C2": -0.25, "C5": 0.02, "C9": -0.1, "C11": -0.1, "C13": -0.09, "C15": -0.11, "C17": -0.08, "C19": 0.5, "O20": -1.1}, "work_function_eV": {"clean": 5.29, "with_it": 4.43}, "d_band_centre_of_the_bonded_atoms_when_clean_eV": -1.46, "largest_move_of_a_slab_atom_Å": 0.17, "wavenumbers_cm-1": "47 62 67 85 111 124 138 166 182 257 270 282 285 297 324 340 403 425 471 542 567 572 608 785 804 810 812 825 882 893 933 981 982 998 1003 1039 1042 1063 1103 1239 1240 1335 1342 1352 1399 1407 1410 1421 1471 1478 1591 2887 2923 2939 2976 3086 3114 3137 3150 3162", "poses_and_their_eV_above_it_on_the_structures_mesh": [["Ru to 3 Ru; C to 1 Ru; H to 1 Ru; C to 2 Ru; O to 1 Ru", 0.0], ["Ru to 3 Ru; H to 1 Ru; C to 1 Ru", 0.18], ["Ru to 3 Ru; C to 3 Ru; O to 1 Ru", 0.21]], "structure_Å": "Ru1 0.00 0.00 2.23; C2 1.78 -1.14 2.47; H3 2.62 -1.27 1.56; H4 2.46 -0.49 3.05; C5 1.70 -2.52 3.10; H6 0.92 -3.16 2.65; H7 1.48 -2.44 4.18; H8 2.65 -3.06 3.00; C9 -1.01 -1.12 3.92; H10 -0.87 -2.18 4.10; C11 -0.20 -0.05 4.44; H12 0.68 -0.16 5.08; C13 -0.75 1.18 3.99; H14 -0.37 2.18 4.19; C15 -1.91 0.88 3.21; H16 -2.58 1.61 2.74; C17 -2.08 -0.54 3.19; H18 -2.89 -1.08 2.70; C19 1.34 1.37 1.73; O20 2.39 1.83 2.19; Ru(s) -1.15 -0.81 0.01; Ru(s) 1.59 -0.85 0.15; Ru(s) 0.22 1.60 0.07; Ru(s) 3.00 1.62 0.03"}, "doubts": ["Some of these results are doubtful; see the notes after them."], "notes_on_the_results": {"doubts": ["In DFT 1 of its 4 starts didn't stay whole, and the lowest of those became Ru(CH3CH)Cp(CO)* + H*, so this minimum may be a high and short-lived one, whose energy is no guide to how strongly the face binds it."]}, "run_times": ["a search for a fragment's poses with the learned potential PET-MAD (120 atoms): 453 s on 16 vCPUs (AMD EPYC).", "relaxations with a learned potential, and not DFT (120 atoms): 27 s on one shared H100.", "rev-vdW-DF2 relaxation of a slab, 5 runs (100 to 120 atoms): 82 to 648 s each on 16 vCPUs (AMD EPYC).", "rev-vdW-DF2 single point on a slab, with a search for lower electronic states, 3 runs (100 to 120 atoms): 47 to 959 s each on 16 vCPUs (AMD EPYC).", "r²SCAN+rVV10 single point on a slab, with a search for lower electronic states, 2 runs (100 to 120 atoms): 266 to 505 s each on 16 vCPUs (AMD EPYC).", "optB88-vdW single point on a slab, with a search for lower electronic states, 2 runs (100 to 120 atoms): 78 to 94 s each on 16 vCPUs (AMD EPYC).", "RPBE single point on a slab, with a search for lower electronic states, 2 runs (100 to 120 atoms): 54 to 89 s each on 16 vCPUs (AMD EPYC).", "rev-vdW-DF2 force constants of an adsorbate by finite differences in the DFT code, 4 runs (120 atoms): 900 to 1,088 s each on 16 vCPUs (AMD EPYC)."]}